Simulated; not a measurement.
{"formula": "Ta", "space_group": "Im-3m", "property": "dilute substitutional solute", "of": {"solute": "Ba"}, "method": {"name": "r²SCAN supercell, relaxed in a fixed cell and corrected for its strain", "program": "dft", "known_error": "In pure non-magnetic metals, plain r²SCAN missed 22 measured heats of solution by 0.13 eV on average and up to 0.5, 32 changes of volume by 0.6 Å³ and up to 3.8, with transition metals' the worst, and 18 bindings with a vacancy by 0.07 eV and up to 0.2, and all three heats at saturation were 0.3 to 0.7 eV too high."}, "notes": ["One atom of Ba took the place of one of Ta in a supercell of 54 atoms that repeats every 9.9 Å, and the atoms were relaxed in the fixed cell.", "No site between the atoms was calculated. Each relaxation kept its starting symmetry, so a lower form with less would have been missed. Zero-point motion and the entropy of vibrations are left out.", "The values leave out spin–orbit coupling.", "The remaining notes are on the crystal's structure and ground state.", "A real form can lie above another if it is made at high pressure or temperature. DFT can also misrank two forms, as r²SCAN puts rutile above anatase, and hcp Co above bcc."], "caution": "The crystal's structure or ground state is in some doubt; see the notes after the results.", "values": {"replaces": "Ta", "heat_of_solution_from_its_element_eV": 4.64, "heat_of_solution_at_saturation_eV": 4.64, "change_of_volume_Å3_per_solute_atom": 9.1, "strongest_binding_with_a_neighbouring_vacancy_eV": 1.62}, "structure": {"cell": {"a": 3.305}, "sites": [["Ta", "2a", 0, 0, 0]], "relaxed_in": "r²SCAN", "starting_structure": "a measured one from the Crystallography Open Database"}, "ground_state": {"method": "r²SCAN", "program": "dft", "energy_above_hull_meV_per_atom": 9, "magnetic_order": "none"}, "notes_on_the_results": {"notes": ["Its heat of solution is 4.64 eV, counted from bcc Ba (space group Im-3m). None of the compounds of Ba that were calculated would form first, so the heat at saturation is the same. The higher that is, the less dissolves.", "Relaxing moves the nearest atoms: 14 Ta by 0.08 Å outwards on average. By the cell's stress and the host's bulk modulus, each atom of Ba would swell the crystal by 9.1 Å³, or 50% of a mean atom's volume. For the fixed cell's strain, 0.04 eV has been taken off its energy there. No moment was put on the solute.", "Its binding energy with a vacancy of Ta at 2.86 Å is 1.62 eV, so they attract. There the Ba moves 1.03 Å towards the empty site, which is 36% of the way. With other neighbours it is 0.23 eV for Ta at 3.30 Å. Each is counted from the solute and the vacancy in cells of their own, with every cell corrected for its strain.", "The remaining notes are on the crystal's structure and ground state.", "The crystal lies 9 meV per atom above another structure of this formula, a measured one (COD 2105715) in space group P-42_1m."]}, "run_times": {"this_property": ["Choice of a supercell: 4 s on 16 vCPUs (Intel Xeon).", "r²SCAN single point, 3 runs (1 atom, 6,912 k-points): 4 to 5 s each on 4 vCPUs (AMD EPYC), summing to 14 s.", "r²SCAN single point, 8 runs: from 21 s (54 atoms, 3×3×3 k-mesh, spin-polarised) to 93 s (53 atoms, 128 k-points) on 16 vCPUs (AMD EPYC), summing to 6.6 min.", "r²SCAN relaxation in a fixed cell, 8 runs (3×3×3 k-mesh): from 13 s (54 atoms, 3 steps) to 88 s (53 atoms, 9 steps) on 16 vCPUs (AMD EPYC), summing to 5.4 min.", "Together these used 3.2 vCPU-hours.", "Its runs, timed or not, include those on the perfect crystal, but not any shared ones behind its elements' energies and its competing phases."]}}